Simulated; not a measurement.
{"material": "amorphous In₅₆Al₃₉Si₅ oxide", "family": "amorphous oxide semiconductors", "design": {"base": "In", "second": "Al", "second_percent": 39, "third": "Si", "third_percent": 5, "fourth": null, "fourth_percent": 0}, "nominal_atomic_percent": {"Al": 15.45, "In": 22.18, "O": 60.4, "Si": 1.98}, "method": "One cell of this glass, which learned potentials quenched from the melt and DFT then relaxed. One cell's values scatter about the glass's. Springs kept the hot anions from pairing. So fast a quench leaves more disorder than a real glass has, and the composition may really crystallise or unmix. VASP then calculated the cells in r²SCAN+rVV10 at one k-point, without spin. A cell counts as relaxed if no force is over 0.15 eV/Å. A learned potential proposes how the ions follow a strain or a field, and directions in which it slides are pinned. That can leave one cell's modulus a fifth too high. The moduli are Voigt's averages, an upper bound. Neighbours are counted within 1.32 times the cation's usual distance to its three nearest anions, and their means are over the cations. The mean bond length averages each kind of bond's median. The formation energy is from the elements' crystals and molecules, whose runs had their own cutoff and k-meshes, with no correction. The electrons' responses are plain r²SCAN's. The spectrum is of independent electrons on a finer mesh, with the empty bands raised by HSE06's shift. Tauc's line is fitted where α is 30,000 to 200,000 per cm, and no gap is given where it ends well below the cells' lowest transitions. The index is at 633 nm, from ε∞ in a finite field, with that spectrum's dispersion.", "check_against_measurements": {"summary": "Against measurements on dense films and bulk glasses of oxides and oxynitrides, this method's mean error, and its root-mean-square error in a change, were: density 1% low and 5% (45 cases); Young's modulus 18% low and 21% (29 cases); index 1% high and 3% (34 cases); dielectric constant κ 3% low and 37% (76 cases); Tauc gap 13% low and 23% (31 cases, and 1 with no value). Over amorphous materials of all sorts, they were 1% high and 2% for 50 bond lengths, and 1% high and 13% for 53 coordination numbers. No formation energy or thermal conductivity was compared.", "properties": {"density": {"bar": "met", "least_change_taken_as_resolved": "12%"}, "Young's modulus": {"bar": "missed, with an error in a change of 21% (23% among films), against a bar of 11% and 64% for predicting no change", "least_change_taken_as_resolved": "26%"}, "refractive index": {"bar": "missed, with an error in a change of 4.1% among films, against a bar of 3.5% and 19% for predicting no change", "least_change_taken_as_resolved": "7%"}, "dielectric constant κ": {"bar": "missed, with an error in a change of 37% (45% among films), against a bar of 15% and 90% for predicting no change", "least_change_taken_as_resolved": "57%"}, "mean bond length": {"bar": "missed, with an error in a change of 2.7% among films, against a bar of 2% and 22% for predicting no change", "least_change_taken_as_resolved": "4%"}, "mean coordination number": {"bar": "missed, with an error in a change of 13% (15% among films), against a bar of 10% and 69% for predicting no change", "least_change_taken_as_resolved": "17%"}}}, "atoms_in_the_cell": {"Al": 15, "In": 23, "O": 61, "Si": 2}, "density_g_per_cm3": 5.634, "youngs_modulus_gpa": 140.736, "mean_coordination": 5.35, "mean_bond_length_angstrom": 2.042, "formation_energy_ev_per_atom": -2.393, "static_dielectric_constant": 14.312, "refractive_index": 1.939, "bulk_modulus_gpa": 135.023, "shear_modulus_gpa": 53.057, "electronic_dielectric_constant": 3.629, "hse06_gap_between_levels_at_gamma_ev": 3.092, "failures": [], "structure_from_the_learned_potential": {"cubic_cell_side_angstrom": 10.649, "positions_angstrom": {"Al": [[3.708, 9.855, 1.161], [3.443, 4.656, 7.847], [4.148, 6.23, 5.331], [3.297, 7.446, 10.366], [9.143, 9.807, 1.154], [4.056, 10.581, 7.583], [2.925, 1.994, 5.665], [3.206, 3.889, 3.222], [8.705, 3.743, 8.178], [6.317, 4.289, 6.272], [0.028, 1.974, 4.305], [0.835, 3.721, 6.983], [3.181, 7.583, 7.721], [6.685, 1.109, 1.427], [7.586, 2.992, 3.517]], "In": [[10.534, 4.693, 3.579], [0.467, 7.456, 1.675], [3.626, 7.372, 2.828], [0.777, 7.351, 5.565], [5.562, 2.801, 9.386], [5.875, 10.069, 9.76], [6.103, 8.763, 6.056], [6.319, 6.313, 8.989], [8.827, 8.464, 8.994], [5.492, 4.799, 1.532], [0.307, 0.32, 6.784], [1.184, 9.626, 9.676], [4.812, 0.772, 3.88], [0.197, 6.084, 8.944], [6.819, 1.371, 6.505], [2.399, 4.456, 0.542], [8.527, 4.895, 0.559], [8.981, 1.286, 9.574], [1.406, 9.992, 3.707], [2.368, 1.983, 8.977], [8.475, 10.048, 3.948], [8.551, 6.34, 6.543], [7.972, 6.674, 3.575]], "O": [[2.431, 8.308, 1.129], [7.407, 4.2, 2.24], [1.621, 7.556, 3.539], [10.241, 9.367, 2.673], [9.366, 2.941, 3.477], [6.25, 1.969, 2.885], [4.022, 9.09, 10.107], [7.215, 7.703, 7.655], [0.633, 3.496, 5.198], [1.643, 4.37, 2.609], [1.481, 1.133, 5.144], [10.237, 8.633, 0.111], [3.343, 10.245, 2.968], [5.672, 2.93, 7.344], [3.617, 3.756, 9.421], [10.144, 7.437, 7.452], [4.209, 8.852, 7.229], [3.962, 3.49, 1.673], [3.841, 6.16, 0.885], [1.97, 7.769, 9.018], [9.21, 3.504, 9.854], [7.013, 1.829, 10.499], [8.01, 10.03, 10.201], [7.029, 3.038, 5.184], [2.671, 6.737, 6.249], [6.415, 7.886, 10.422], [6.38, 4.671, 10.285], [2.739, 3.146, 6.948], [0.868, 1.387, 2.699], [0.966, 5.908, 0.209], [8.342, 2.067, 7.758], [0.5, 2.207, 7.914], [7.049, 5.647, 5.204], [4.719, 5.144, 6.579], [6.528, 10.595, 4.895], [8.158, 0.395, 2.089], [7.87, 8.541, 1.922], [2.209, 0.012, 8.056], [3.914, 5.407, 3.797], [9.86, 6.22, 4.825], [2.148, 0.195, 0.564], [9.527, 6.002, 2.163], [9.568, 0.775, 5.107], [7.969, 8.279, 4.95], [4.099, 0.735, 6.001], [5.206, 0.278, 0.988], [4.1, 6.425, 8.78], [6.134, 10.384, 7.668], [10.264, 0.647, 0.473], [3.68, 2.594, 4.238], [1.399, 2.591, 0.194], [4.836, 7.701, 4.714], [4.338, 1.061, 9.002], [8.781, 6.366, 9.671], [9.929, 4.642, 7.324], [10.063, 10.201, 8.498], [6.424, 6.54, 2.152], [5.047, 8.634, 1.925], [7.364, 4.849, 7.688], [0.874, 9.334, 5.596], [1.688, 4.995, 8.01]], "Si": [[0.999, 1.283, 1.088], [6.435, 7.98, 1.395]]}}, "structure_relaxed_by_dft": {"cubic_cell_side_angstrom": 10.632, "positions_angstrom": {"Al": [[3.696, 9.851, 1.156], [3.435, 4.641, 7.833], [4.157, 6.209, 5.314], [3.296, 7.437, 10.35], [9.129, 9.791, 1.153], [4.052, 10.554, 7.568], [2.929, 1.98, 5.654], [3.198, 3.869, 3.206], [8.693, 3.738, 8.163], [6.305, 4.28, 6.27], [0.031, 1.976, 4.302], [0.83, 3.713, 6.972], [3.174, 7.559, 7.706], [6.682, 1.117, 1.422], [7.586, 2.997, 3.517]], "In": [[10.52, 4.694, 3.56], [0.46, 7.443, 1.674], [3.619, 7.368, 2.828], [0.777, 7.323, 5.556], [5.557, 2.797, 9.377], [5.87, 10.051, 9.738], [6.099, 8.75, 6.039], [6.306, 6.3, 8.981], [8.806, 8.455, 8.98], [5.484, 4.784, 1.555], [0.3, 0.31, 6.775], [1.188, 9.605, 9.667], [4.817, 0.766, 3.847], [0.196, 6.083, 8.933], [6.811, 1.365, 6.485], [2.397, 4.454, 0.531], [8.512, 4.896, 0.556], [8.977, 1.286, 9.56], [1.401, 9.975, 3.708], [2.367, 1.974, 8.965], [8.468, 10.026, 3.948], [8.53, 6.339, 6.532], [7.948, 6.643, 3.57]], "O": [[2.416, 8.309, 1.118], [7.408, 4.237, 2.27], [1.616, 7.516, 3.535], [10.23, 9.354, 2.668], [9.36, 2.936, 3.462], [6.245, 1.991, 2.872], [4.013, 9.084, 10.086], [7.193, 7.695, 7.646], [0.636, 3.502, 5.187], [1.641, 4.364, 2.593], [1.477, 1.13, 5.145], [10.217, 8.618, 0.108], [3.33, 10.222, 2.963], [5.659, 2.917, 7.333], [3.616, 3.749, 9.408], [10.132, 7.431, 7.44], [4.202, 8.828, 7.209], [3.953, 3.467, 1.654], [3.831, 6.156, 0.89], [1.963, 7.749, 9.002], [9.198, 3.501, 9.841], [7.017, 1.833, 10.481], [7.999, 10.018, 10.196], [7.028, 3.041, 5.18], [2.675, 6.71, 6.233], [6.406, 7.878, 10.404], [6.371, 4.666, 10.289], [2.734, 3.131, 6.939], [0.875, 1.392, 2.701], [0.957, 5.898, 0.212], [8.328, 2.062, 7.743], [0.493, 2.201, 7.91], [7.008, 5.647, 5.205], [4.709, 5.132, 6.58], [6.522, 10.574, 4.869], [8.146, 0.394, 2.089], [7.861, 8.527, 1.921], [2.204, 0.004, 8.039], [3.923, 5.379, 3.784], [9.831, 6.203, 4.814], [2.156, 0.216, 0.556], [9.504, 6.004, 2.151], [9.542, 0.782, 5.106], [7.963, 8.256, 4.95], [4.103, 0.721, 5.985], [5.197, 0.292, 0.995], [4.094, 6.418, 8.777], [6.134, 10.361, 7.647], [10.254, 0.64, 0.479], [3.676, 2.573, 4.219], [1.384, 2.601, 0.189], [4.833, 7.687, 4.697], [4.339, 1.05, 8.987], [8.759, 6.361, 9.65], [9.914, 4.639, 7.309], [10.041, 10.191, 8.491], [6.384, 6.544, 2.165], [5.028, 8.636, 1.913], [7.348, 4.839, 7.683], [0.844, 9.307, 5.584], [1.683, 4.985, 8.0]], "Si": [[1.0, 1.293, 1.09], [6.421, 7.976, 1.395]]}}, "run_times": ["melt and quench on the learned potential PET-MAD-S 1.6 (with VASP's single points, to correct its pressure), 6 runs (101 atoms): 2,996 to 5,696 s each on 16 vCPUs (AMD EPYC, Intel Xeon).", "r²SCAN+rVV10 relaxation in VASP, 6 runs (101 atoms): 346 to 3,257 s each on 16 vCPUs (AMD EPYC, Intel Xeon).", "r²SCAN response to a field in VASP, 4 runs (101 atoms): 1,723 to 1,919 s each on 16 vCPUs (AMD EPYC).", "r²SCAN+rVV10 force constants in VASP, 4 runs (101 atoms): 924 to 1,236 s each on 16 vCPUs (AMD EPYC).", "r²SCAN+rVV10 elastic constants in VASP, 6 runs (101 atoms): 820 to 1,709 s each on 16 vCPUs (AMD EPYC, Intel Xeon).", "HSE06 levels in VASP, 4 runs (101 atoms): 230 to 309 s each on 16 vCPUs (AMD EPYC).", "r²SCAN optical spectrum in VASP, 4 runs (101 atoms): 1,351 to 1,667 s each on 16 vCPUs (AMD EPYC)."]}